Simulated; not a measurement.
{"formula": "MnCrO4", "space_group": "Cmcm", "property": "magnetocrystalline anisotropy and orbital moments", "method": {"name": "r²SCAN with spin–orbit coupling", "program": "dft", "known_error": "Our tests hardly cover such a crystal, and so don't give its error."}, "notes": ["The anisotropy field is 2K/M, the magnetic hardness is √(K/μ₀M²), and the bound on the energy product is for a coercivity as large as that field.", "The finest k-mesh has 384 points, with a smearing of 0.05 eV.", "The anisotropy is for 0 K, and includes the dipolar energy.", "The remaining notes are on the crystal's structure and ground state.", "A real form can lie above another if it is made at high pressure or temperature. DFT can also misrank two forms, as r²SCAN puts rutile above anatase, and hcp Co above bcc.", "In our tests on oxides, the gap in r²SCAN with a U missed measured ones by 0.5 eV on average, and was about as often too wide as too narrow.", "r²SCAN+U can choose the wrong magnetic order, or give one to a crystal that really has none."], "caution": "Some of these results are doubtful; see the notes after them.", "structure": {"cell": {"a": 5.571, "b": 8.365, "c": 6.518}, "sites": [["Mn", "4a", 0, 0, 0], ["Cr", "4c", 0, 0.3584, 0.25], ["O", "8f", 0, 0.2457, 0.0475], ["O", "8g", 0.2502, 0.4713, 0.25]], "relaxed_in": "r²SCAN+U (U = 1.7 eV on Mn and 1 eV on Cr)", "starting_structure": "a measured one from the Crystallography Open Database"}, "values": {"spin_magnetisation_T": 0.77}, "measured": ["Measured on Mn0.5Cr0.5O2 (alloy, orthorhombically distorted rutile, CaCl2 type, Pnnm): saturation moment per atom 0.107 μB."], "ground_state": {"method": "r²SCAN+U", "program": "dft", "energy_above_hull_meV_per_atom": 68, "magnetic_order": "ferromagnetic"}, "notes_on_the_results": {"notes": ["These values may be far off, even in sign, since it is an insulator whose Cr has 0 of one spin's d orbitals, and none of the other's, over 80% full.", "The anisotropy is from self-consistent runs with spin–orbit coupling, since second variation fails for it. In r²SCAN, without the coupling, the spin moments within atomic spheres are Mn 3.98, Cr 0.34 μB. This calculation leaves out the U, so its moments and gap differ from the ground state's. The magnetic atoms are taken to be those of Mn. Without spin–orbit coupling, and on a rough k-mesh, the gap is about 0.4 eV. With the coupling, the narrowest in the self-consistent runs is 0.39 eV.", "The easiest direction comes out as c. Spins along a cost 0.093 meV per magnetic atom more, and along b, the hardest, 0.095. The barrier between the first two is K = 0.196 MJ/m³. In our tests on insulators semilocal functionals have missed by as much as this K, so which direction is easiest is in some doubt.", "In second variation the spins' response came out unstable. That may be the method's fault, or the collinear order may be no minimum, which the self-consistent runs can't test.", "No orbital moments are given, since they come from second variation, which fails for this crystal.", "The remaining notes are on the crystal's structure and ground state.", "Another structure of this formula, one built by analogy with a form of MnMoO₄, in space group P2/c, lies 22 meV per atom below the crystal.", "The gap depends on the magnetic order: on the k-points of the final runs in r²SCAN+U, an order with opposed spins at +1.7 meV per Mn has a gap about 0.9 eV wider than the given order's."]}, "run_times": {"this_property": ["r²SCAN single point with force-theorem magnetic anisotropy, stopped by an error, 3 runs (12 atoms, 120 k-points, spin-polarised): 11 to 38 s each on 16 vCPUs (AMD EPYC), summing to 67 s.", "r²SCAN single point (12 atoms, 120 k-points, spin-polarised): 29 s on 4 vCPUs (AMD EPYC).", "pymatgen, Ewald sums of magnetic dipoles: 1 s on 4 vCPUs (Intel Xeon).", "r²SCAN+SOC single point, 9 runs (12 atoms): from 28 s to 2.1 min (both of those: 120 k-points) on 16 vCPUs (AMD EPYC), summing to 9.8 min.", "Together these used 2.9 vCPU-hours."]}}